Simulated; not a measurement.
{"formula": "Rb3Be2PaO6", "space_group": "P-3m1", "property": "Bader charges", "method": {"name": "r²SCAN, with Bader's analysis of the density", "program": "our DFT code", "known_error": "In our tests on over 100 crystals, our DFT code's and VASP's mean charges of an element differed by 0.01 e in the median, and by about 0.3 e at most, in perchlorates, where our DFT code's match a calculation with all the electrons."}, "notes": ["A Bader charge is not an oxidation state: in a salt it's usually smaller, and in an alloy it also counts how the atoms share the space.", "Our own script averages the atoms' charges, and gives any maximum of the density on a bond between two like atoms of a non-metal or metalloid to those atoms.", "The values leave out spin–orbit coupling.", "The remaining notes are on the crystal's structure and ground state.", "Few compounds of Pa have been made, so a missing competing phase is likelier than usual.", "Where empty 5f levels set the gap, that in r²SCAN can be far narrower than a hybrid functional's, and we haven't tested it against measurement."], "values": {"mean_charges_e": {"Rb": 0.84, "Be": 1.74, "Pa": 2.96, "O": -1.49}, "mean_basin_volumes_Å3": {"Rb": 26.2, "Be": 1.7, "Pa": 15.6, "O": 17.7}}, "structure": {"cell": {"a": 5.747, "c": 7.21}, "sites": [["Rb", "1a", 0, 0, 0], ["Rb", "2d", "1/3", "2/3", 0.2497], ["Be", "2d", "1/3", "2/3", 0.6824], ["Pa", "1b", 0, 0, 0.5], ["O", "6i", 0.1773, 0.8227, 0.6809]], "relaxed_in": "r²SCAN", "starting_structure": "a calculated one from the Alexandria database"}, "ground_state": {"method": "r²SCAN", "program": "our DFT code", "energy_above_hull_meV_per_atom": 36, "magnetic_order": "none"}, "run_times": {"this_property": ["Our DFT code, r²SCAN single point with Bader charges (12 atoms, 240 k-points): 10 s on 4 vCPUs (Intel Xeon)."]}}